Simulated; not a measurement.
{"formula": "Sr3Ti2O7", "space_group": "I4/mmm", "property": "relaxed structure and ground state", "method": {"name": "r²SCANh", "program": "dft", "in_general": "The crystal is relaxed with density functional theory in a plane-wave PAW code, using r²SCANh, a hybrid of r²SCAN with a tenth of exact exchange, with spin. DFT starts from a learned potential's guess (PET-MAD or PET-OMat) where that lies near the starting structure, and from the starting structure too where the guess goes far. A few collinear magnetic orders are tried wherever a moment survives, and the relaxation keeps the starting symmetry unless such an order lowers it. All this is at 0 K, for perfectly ordered crystals, without zero-point energy, spin–orbit coupling, a Hubbard U or long-range dispersion forces. Here r²SCAN relaxes each crystal first and searches its magnetic orders. r²SCANh then relaxes it again on a coarser k-mesh, and its energy is corrected to the usual mesh by the change that r²SCAN shows between the two. That leaves an error of about 2 meV per atom in an insulator, and up to 20 in a metal. Where both functionals give a crystal no moments and a gap of over 0.15 eV, and r²SCAN shows that the coarser mesh displaces its structure, that is corrected in the same way."}, "values": {"volume_Å3_per_atom": 12.81, "density_g_per_cm3": 5.08, "band_gap_eV": 3.21, "least_direct_gap_eV": 3.49, "magnetic_order": "none"}, "structure": {"cell": {"a": 3.892, "c": 20.294}, "sites": [["Sr", "2a", 0, 0, 0], ["Sr", "4e", 0, 0, 0.1843], ["Ti", "4e", 0, 0, 0.4025], ["O", "2b", 0, 0, 0.5], ["O", "4e", 0, 0, 0.3067], ["O", "8g", 0, 0.5, 0.0961]], "relaxed_in": "r²SCANh", "starting_structure": "a measured one from the Crystallography Open Database", "before_relaxation": {"space_group": "I4/mmm", "cell": {"a": 3.899, "c": 20.4}, "sites": [["Sr", "2a", 0, 0, 0], ["Sr", "4e", 0, 0, 0.185], ["Ti", "4e", 0, 0, 0.405], ["O", "2b", 0, 0, 0.5], ["O", "4e", 0, 0, 0.31], ["O", "8g", 0, 0.5, 0.095]]}}, "measured": ["Measured at an unlisted temperature: a = 3.899 Å and c = 20.400 Å (Roczniki Chemii 33, 239, 1959; COD 1530317). The relaxed volume is 0.9% smaller. In the measured cell, the relaxed fractional coordinates put every atom within 0.07 Å of its measured place."], "notes_on_the_results": {"notes": ["Relaxed Sr₃Ti₂O₇: space group I4/mmm, 12 atoms in the primitive cell, 12.81 Å³ per atom, 5.08 g/cm³", "Neighbours: Sr1 has 12 O at 2.75 Å [SrO₁₂ cuboctahedron]. Sr2 has 9 O (1 at 2.48, 4 at 2.64 and 4 at 2.76 Å). Ti has 6 O (1 at 1.94, 4 at 1.95 and 1 at 1.98 Å) [TiO₆ octahedron]. O1 has 2 Ti at 1.98 Å (180° apart) and 4 Sr at 2.75 Å. O2 has 1 Ti at 1.94 Å and 5 Sr (1 at 2.48 and 4 at 2.76 Å). O3 has 2 Ti at 1.95 Å (178° apart) and 4 Sr (2 at 2.64 and 2 at 2.75 Å). The shortest Sr–Ti distance is 3.27 Å, Sr–Sr 3.74 Å and Ti–Ti 3.89 Å.", "Formation energy: −3.416 eV per atom, from fcc Sr (space group Fm-3m, ferromagnetic in the lowest state that our search found in r²SCANh, unlike the real metal; the moments lower it by about 15 meV per atom), hcp Ti (space group P6_3/mmc) and O₂ molecules.", "Magnetism: no moments.", "r²SCAN had relaxed the crystal to 12.91 Å³ per atom.", "Band gap (r²SCANh): 3.21 eV, indirect, from the zone-boundary point k = (0.5, 0.5, 0) to Γ. The least direct gap is 3.49 eV, at Γ. On this structure r²SCAN's gap is 2.37 eV, and its least direct gap is 2.64 eV. Here k is in the reciprocal axes of the conventional cell."]}, "run_times": {"this_calculation": ["r²SCAN single point, 4 runs (12 atoms): from 5 s (49 k-points) to 8 s (256 k-points) on 4 vCPUs, summing to 26 s.", "r²SCAN relaxation (12 atoms, 64 k-points, 5 steps): 7 s on 4 vCPUs (AMD EPYC).", "r²SCANh relaxation (12 atoms, 49 k-points, 5 steps): 35 s on 16 vCPUs (Intel Xeon).", "r²SCAN single point with band energies, 2 runs (12 atoms, 64 k-points): 6 s (bands at 20 k-points) and 8 s (bands at 56 k-points) on 4 vCPUs.", "r²SCANh single point with band energies (12 atoms, 64 k-points, bands at 3 k-points): 32 s on 16 vCPUs (Intel Xeon).", "Together these used 21 vCPU-minutes."]}}